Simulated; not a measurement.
{"formula": "BaFeF4", "space_group": "Cmc2_1", "property": "relaxed structure and ground state", "method": {"name": "PBE+U (U = 3.5 eV on Fe)", "program": "dft", "in_general": "The crystal is relaxed with density functional theory in a plane-wave PAW code, using PBE+U, with spin. That is PBE, a GGA functional, with Dudarev's U of 2.4 eV on V, 2.8 eV on Cr, 3.9 eV on Mn, 3.5 eV on Fe, 3.32 eV on Co, 6.2 eV on Ni, 4.38 eV on Mo and 6.2 eV on W. DFT starts from a learned potential's guess (PET-MAD or PET-OMat) where that lies near the starting structure, and from the starting structure too where the guess goes far. A few collinear magnetic orders are tried wherever a moment survives, and the relaxation keeps the starting symmetry unless such an order, or an order of the orbitals, lowers it. All this is at 0 K, for perfectly ordered crystals, without zero-point energy, spin–orbit coupling or long-range dispersion forces. Each U acts on the metal's d orbitals, made orthogonal to its neighbours' orbitals. The values are those that Wang et al. use (2021, Sci. Rep. 11, 15496), but we refitted V's, Cr's and Fe's to measured enthalpies, since theirs act on other orbitals and are too strong on these. With a U the d electrons can settle in several states, so the DFT code searches for the lowest within the cell. Where its orbitals have less symmetry than the crystal, the atoms are free to follow.", "caveats": ["The reference energies of O₂, F₂, Cl₂ and each metal with a U, and most values of U, were fitted to measured formation enthalpies, which may have included this crystal's."]}, "caution": "Some of these results are doubtful; see the notes after them.", "values": {"volume_Å3_per_atom": 16.08, "density_g_per_cm3": 4.63, "formation_energy_eV_per_atom": -3.398, "band_gap_eV": 3.34, "least_direct_gap_eV": 3.34, "magnetic_order": "antiferromagnetic", "net_spin_moment_μB_per_formula_unit": 0.0, "largest_atomic_spin_moment_μB": 3.4}, "structure": {"cell": {"a": 4.312, "b": 15.279, "c": 5.859}, "sites": [["Ba", "4a", 0, 0.1546, 0], ["Fe", "4a", 0, 0.4142, 0.0412], ["F", "4a", 0, 0.0848, 0.5578], ["F", "4a", 0, 0.3028, 0.2388], ["F", "4a", 0, 0.3289, 0.7663], ["F", "4a", 0, 0.4668, 0.3978]], "relaxed_in": "PBE+U (U = 3.5 eV on Fe)", "starting_structure": "a measured one from the Crystallography Open Database", "before_relaxation": {"space_group": "Cmc2_1", "cell": {"a": 4.24, "b": 14.873, "c": 5.834}, "sites": [["Ba", "4a", 0, 0.1508, 0], ["Fe", "4a", 0, 0.4135, 0.0412], ["F", "4a", 0, 0.0799, 0.5474], ["F", "4a", 0, 0.3011, 0.239], ["F", "4a", 0, 0.331, 0.7636], ["F", "4a", 0, 0.4689, 0.3755]]}}, "measured": ["Measured at an unlisted temperature: a = 4.240 Å, b = 14.873 Å and c = 5.834 Å (Averdunk and Hoppe, Zeitschrift für anorganische und allgemeine Chemie 559, 111, 1988; COD 1539611). The relaxed volume is 4.9% larger. In the measured cell, the relaxed fractional coordinates put every atom within 0.11 Å of its measured place."], "notes_on_the_results": {"notes": ["Relaxed BaFeF₄: space group Cmc2_1, 12 atoms in the primitive cell, 16.08 Å³ per atom, 4.63 g/cm³", "Neighbours: Ba has 10 F (9 at 2.66 to 2.99 and 1 at 3.44 Å) [1 more F at 3.67 Å]. Fe has 6 F at 2.00 to 2.24 Å [FeF₆ octahedron, uneven bonds, angles 77 to 104°]. F1 has 2 Fe at 2.16 Å (175° apart) and 2 Ba at 2.80 and 3.44 Å. F2 has 1 Fe at 2.06 Å and 3 Ba (1 at 2.66 and 2 at 2.72 Å). F3 has 1 Fe at 2.07 Å and 3 Ba (2 at 2.67 and 1 at 2.99 Å). F4 has 2 Fe at 2.00 and 2.24 Å (136° apart) and 2 Ba at 2.91 Å. The shortest Ba–Fe distance is 3.60 Å and Fe–Fe 3.93 Å.", "Formation energy: −3.398 eV per atom, from bcc Ba (space group Im-3m), Fe's fitted energy and F₂'s fitted energy.", "Magnetism: antiferromagnetic, with no net moment. Spins are opposed in all of the Fe–Fe pairs at 3.93 Å and in all at 4.31 Å. The spins form alternating (112) layers, 2.4 Å apart. The pairs that F bridges at over 140° are Fe–F–Fe at 4.31 Å (175°), all opposed. The moments within atomic spheres, whose radii are about 0.4 of each atom's shortest bond and so grow with it, are Fe ±3.40, F2 ±0.03, F3 ±0.03 μB.", "This is the lowest state found from nine collinear starts. On the structure relaxed from parallel spins, rougher runs with fewer k-points give the states these energies in meV per Fe, by the share of Fe–Fe pairs that are opposed: this order (all at 3.93 Å, all at 4.31 Å and half at 6.20 Å), −18.5; half at 3.93 Å, all at 4.31 Å and half at 6.20 Å, −15.4; none at 3.93 Å, all at 4.31 Å and half at 6.20 Å, −12.2; all at 3.93 Å, none at 4.31 Å and none at 6.20 Å, −6.7; parallel, 0. With the full k-points, and relaxed only where that promised a gain, this state lies 18.5 meV per Fe below parallel spins. This order promised next to none, so its structure is the one to which the parallel start relaxed. The list leaves out further states, from −6.7 up.", "Occupations of the d shells' natural orbitals, out of 1 for each spin, with U = 3.5 eV on Fe: Fe, majority 1.00 × 4, 0.99 and minority 0.99, 0.10, 0.07, 0.03 × 2.", "These electrons may settle in several states, and this is the lowest that a search found in this cell.", "Band gap (PBE+U): 3.34 eV, direct. That is in the zone of the magnetic cell, which is twice as large as the crystal's primitive cell and folds its bands."]}, "run_times": {"this_calculation": ["PBE+U single point, 18 runs: from 5 s (12 atoms, 36 k-points, light settings) to 34 s (12 atoms, 200 k-points, spin-polarised) on 4 vCPUs (AMD EPYC), summing to 4.1 min.", "PBE+U single point (24 atoms, 120 k-points, spin-polarised): 39 s on 16 vCPUs (AMD EPYC).", "PBE+U search for the lowest filling of the orbitals, 2 runs (spin-polarised, light settings): 9 s (24 atoms, 8 k-points) and 87 s (12 atoms, 36 k-points) on 4 vCPUs (AMD EPYC).", "PBE+U relaxation (12 atoms, 48 k-points, spin-polarised, 7 steps): 25 s on 4 vCPUs (AMD EPYC).", "PBE+U single point with band energies, 2 runs (24 atoms, 120 k-points, spin-polarised): 43 s (bands at 21 k-points) and 77 s (bands at 70 k-points) on 16 vCPUs (AMD EPYC).", "Together these used 67 vCPU-minutes."]}}